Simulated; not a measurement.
{"formula": "BaSbS2F", "space_group": "P4/nmm", "property": "Bader charges", "method": {"name": "r²SCAN, with Bader's analysis of the density", "program": "our DFT code", "known_error": "In our tests on over 100 crystals, our DFT code's and VASP's mean charges of an element differed by 0.01 e in the median, and by about 0.3 e at most, in perchlorates, where our DFT code's match a calculation with all the electrons."}, "notes": ["Sites are numbered by element in the order of the structure's list, and are given only where an element's atoms differ by 0.05 e or more.", "A Bader charge is not an oxidation state: in a salt it's usually smaller, and in an alloy it also counts how the atoms share the space.", "Our own script averages the atoms' charges, and gives any maximum of the density on a bond between two like atoms of a non-metal or metalloid to those atoms.", "The values leave out spin–orbit coupling."], "caution": "The crystal's structure or ground state is in some doubt; see the notes after the results.", "values": {"mean_charges_e": {"Ba": 1.6, "Sb": 1.25, "S": -1.0, "F": -0.84}, "charges_of_unlike_sites_e": {"S1": -0.91, "S2": -1.1}, "mean_basin_volumes_Å3": {"Ba": 23.4, "Sb": 23.5, "S": 29.6, "F": 14.1}}, "structure": {"origin_choice": 2, "cell": {"a": 4.101, "c": 14.302}, "sites": [["Ba", "2c", 0.25, 0.25, 0.1139], ["Sb", "2c", 0.25, 0.25, 0.6275], ["S", "2c", 0.25, 0.25, 0.3847], ["S", "2c", 0.25, 0.25, 0.7934], ["F", "2a", 0.75, 0.25, 0]], "relaxed_in": "r²SCAN", "starting_structure": "a calculated one from the Open Quantum Materials Database"}, "ground_state": {"method": "r²SCAN", "program": "our DFT code", "energy_above_hull_meV_per_atom": 96, "magnetic_order": "none"}, "notes_on_the_results": {"notes": ["The remaining notes are on the crystal's structure and ground state.", "The crystal lies 96 meV per atom above another structure of this formula, one built by analogy with a form of BaSbSe₂F, in space group P-1.", "In r²SCAN, a gap as narrow as this crystal's is often half the real one, or less."]}, "run_times": {"this_property": ["Our DFT code, r²SCAN single point with Bader charges (10 atoms, 243 k-points): 12 s on 4 vCPUs (AMD EPYC)."]}}